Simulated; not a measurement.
{"formula": "Mg2Zr7", "space_group": "P-31m", "property": "Bader charges", "method": {"name": "r²SCAN, with Bader's analysis of the density", "program": "our DFT code", "known_error": "In our tests on over 100 crystals, our DFT code's and VASP's mean charges of an element differed by 0.01 e in the median, and by about 0.3 e at most, in perchlorates, where our DFT code's match a calculation with all the electrons."}, "notes": ["Sites are numbered by element in the order of the structure's list, and are given only where an element's atoms differ by 0.05 e or more.", "A Bader charge is not an oxidation state: in a salt it's usually smaller, and in an alloy it also counts how the atoms share the space.", "Our own script averages the atoms' charges, and gives any maximum of the density on a bond between two like atoms of a non-metal or metalloid to those atoms.", "Electrons between the atoms, as in an electride, count as an atom's unless the density has a maximum there.", "The remaining notes are on the crystal's structure and ground state.", "r²SCAN can give a metal moments that are too large, or that the real one lacks, and can choose the wrong order."], "structure": {"cell": {"a": 5.599, "c": 7.765}, "sites": [["Mg", "2c", "1/3", "2/3", 0], ["Zr", "1a", 0, 0, 0], ["Zr", "6k", 0.3334, 0, 0.3383]], "relaxed_in": "r²SCAN", "starting_structure": "a calculated one from the Alexandria database"}, "values": {"mean_charges_e": {"Mg": 1.24, "Zr": -0.36}, "charges_of_unlike_sites_e": {"Zr1": -0.96, "Zr2": -0.26}, "mean_basin_volumes_Å3": {"Mg": 8.9, "Zr": 27.6}}, "ground_state": {"method": "r²SCAN", "program": "our DFT code", "energy_above_hull_meV_per_atom": 109, "magnetic_order": "antiferromagnetic"}, "run_times": {"this_property": ["Our DFT code, r²SCAN single point with Bader charges (18 atoms, 324 k-points, spin-polarised): 32 s on 16 vCPUs (AMD EPYC)."]}}